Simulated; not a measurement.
{"formula": "La2ScRhO6", "space_group": "P2_1/c", "property": "spin–orbit splittings at the band edges", "method": {"name": "r²SCAN with spin–orbit coupling", "program": "dft", "known_error": "In our tests on 11 semiconductors with no atom heavier than tellurium, r²SCAN's split-off energies were typically 5% under the measured ones (in Carrier and Wei, arXiv:cond-mat/0403409), while its gaps are usually too narrow, and its spin splittings have had only one test against measurement (Sakano et al., arXiv:1205.3005)."}, "notes": ["The bands, and so the gap, were made self-consistent with spin–orbit coupling, with no atom moved.", "The crystal has an inversion, which with time reversal keeps every level twofold, so no band's spins are split.", "Coordinates of k are in the reciprocal axes of the conventional cell.", "The remaining notes are on the crystal's structure and ground state.", "In our tests on compounds of Rh, Ir, Pd, Pt or Au with oxygen or a halogen, the gap in r²SCAN was typically 30 to 50% narrower than HSE06's, which may itself be too wide."], "values": {"r²SCAN_gap_without_the_coupling_eV": 2.11, "r²SCAN_gap_with_the_coupling_eV": 2.06, "valence_top_at": "zone-boundary point k = (0.5, 0.5, −0.5)", "conduction_bottom_at": "Γ", "valence_spin_splitting_meV": 0, "valence_spin_splitting_coefficient_α_eV_Å": 0, "conduction_spin_splitting_meV": 0, "conduction_spin_splitting_coefficient_α_eV_Å": 0}, "structure": {"cell": {"a": 5.618, "b": 5.716, "c": 9.741, "beta": 124.95}, "sites": [["La", "4e", 0.2611, 0.0455, 0.7507], ["Sc", "2a", 0, 0, 0], ["Rh", "2d", 0.5, 0, 0.5], ["O", "4e", 0.1636, 0.0239, 0.2518], ["O", "4e", 0.255, 0.7062, 0.0472], ["O", "4e", 0.3422, 0.2083, 0.0461]], "relaxed_in": "r²SCAN", "starting_structure": "a guess, made by putting other elements into another crystal's structure, and relaxing or resizing it with learned potentials"}, "ground_state": {"method": "r²SCAN", "program": "dft", "energy_above_hull_meV_per_atom": 0, "magnetic_order": "none"}, "notes_on_the_results": {"notes": ["Without the coupling, the conduction edge at Γ has three levels within 122 meV. With it, the second pair of levels there lies 98 meV higher than the first, and the third 123 meV higher. The closest fit to one threefold level has a split-off energy of 14 meV. That doesn't count as a value, since they may be unrelated f levels of La.", "Without the coupling, the valence edge isn't a threefold level that lies clear of the other bands, so it gets no split-off energy."]}, "run_times": {"this_property": ["r²SCAN+SOC single point with band energies (20 atoms, 36 k-points, with a search for the band edges over many further k-points): 23 s on 16 vCPUs (AMD EPYC)."]}}